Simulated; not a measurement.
{"formula": "C14H10N2O4S", "space_group": "P-1", "property": "refractive index and optical absorption", "method": {"name": "r²SCAN+rVV10 by independent particles, moved to HSE06's gap, without excitons, local fields, phonons or spin–orbit coupling", "program": "dft", "known_error": "In our tests on three crystals of molecules or rare-gas atoms the refractive index was 6 to 9% too high, partly because their relaxed cells are denser than the measured ones."}, "notes": ["Local fields, which are strong in a molecule or a molecular ion, would lower the index most along its bonds, and can halve the birefringence, though they hardly changed a carbonate's.", "The onsets rest on HSE06's gap, which is too narrow in such crystals, and leave out excitons, which lower a real edge and so take back much of that error, or reverse it. In our two tests, that gap lay 0.3 and 0.4 eV above the measured edge of absorption.", "The remaining notes are on the crystal's structure and ground state.", "In a crystal of molecules, the gap in r²SCAN+rVV10 was typically 35 to 45% narrower than by G₀W₀ in our tests."], "values": {"refractive_index_at_long_wavelengths": 1.87, "electronic_permittivity": 3.49, "refractive_index_at_589_nm": 1.97, "refractive_index_at_589_nm_by_polarisation": {"at 33° from a": 1.72, "at 28° from b": 1.88, "at 27° from c": 2.26}, "birefringence_at_long_wavelengths": 0.406, "birefringence_at_589_nm": 0.545, "abbe_number": 9.0, "onset_of_direct_absorption_at_1_per_μm_eV": 3.05, "onset_above_band_gap_eV": 0.01, "onset_of_direct_absorption_at_10_per_μm_eV": 3.13, "direct_absorption_at_589_nm_per_μm": 0, "efficiency_of_an_ideal_solar_cell_0.5_μm_thick_by_direct_absorption_percent": 4.0}, "structure": {"cell": {"a": 7.742, "b": 7.878, "c": 11.271, "alpha": 78.99, "beta": 88.65, "gamma": 68.62}, "sites": [["C", "2i", 0.0114, 0.1152, 0.3228], ["C", "2i", 0.1005, 0.2553, 0.5132], ["C", "2i", 0.0846, 0.7036, 0.5178], ["C", "2i", 0.1258, 0.775, 0.6127], ["C", "2i", 0.1955, 0.0782, 0.354], ["C", "2i", 0.1994, 0.4281, 0.1057], ["C", "2i", 0.2064, 0.6038, 0.0605], ["C", "2i", 0.2393, 0.1482, 0.4486], ["C", "2i", 0.2551, 0.2936, 0.0355], ["C", "2i", 0.2692, 0.6526, 0.9474], ["C", "2i", 0.3171, 0.3368, 0.9198], ["C", "2i", 0.3242, 0.5159, 0.8789], ["C", "2i", 0.3811, 0.2346, 0.8252], ["C", "2i", 0.425, 0.3479, 0.7322], ["H", "2i", 0.0236, 0.9428, 0.7485], ["H", "2i", 0.1356, 0.3052, 0.5888], ["H", "2i", 0.1507, 0.4006, 0.1953], ["H", "2i", 0.1946, 0.6208, 0.4682], ["H", "2i", 0.2494, 0.1574, 0.0691], ["H", "2i", 0.2749, 0.7889, 0.9175], ["H", "2i", 0.3041, 0.994, 0.3043], ["H", "2i", 0.3828, 0.1197, 0.4726], ["H", "2i", 0.3936, 0.0934, 0.8256], ["H", "2i", 0.4759, 0.3261, 0.6442], ["O", "2i", 0.0902, 0.7024, 0.2358], ["O", "2i", 0.1583, 0.8957, 0.0967], ["O", "2i", 0.3807, 0.8473, 0.7201], ["O", "2i", 0.4755, 0.6521, 0.5622], ["N", "2i", 0.1477, 0.7429, 0.1359], ["N", "2i", 0.3976, 0.5182, 0.7644], ["S", "2i", 0.3586, 0.7134, 0.6579]], "relaxed_in": "r²SCAN+rVV10", "starting_structure": "a measured one from the Crystallography Open Database"}, "ground_state": {"method": "r²SCAN+rVV10", "program": "dft", "energy_above_hull_meV_per_atom": 363, "magnetic_order": "none"}, "notes_on_the_results": {"notes": ["Every transition is moved up by 0.72 eV, which makes the least direct gap 3.04 eV, as in HSE06. That is also its band gap.", "The transition across r²SCAN+rVV10's least direct gap, at Γ, is forbidden or nearly so: its Kane energy 2|p|²/m is under 0.01 eV. The first transition at that point whose mean Kane energy is 1 eV or more lies 2.19 eV higher. But absorption is strong just above that gap, so the transition across the least direct gap doesn't describe the edge.", "Some polarisation reaches 1 per μm at 3.04 eV, and each has done so by 3.78 eV. But they don't all reach it at once until 4.07 eV.", "Up to 10 eV, the mean ε₂, smoothed by 0.1 eV, has 5 peaks, of which the lowest in energy and the most prominent are 2.9 at 3.3 eV, 2.3 at 3.9 eV, 4.8 at 5.6 eV and 1.5 at 7.1 eV.", "Sunlight (AM1.5G) offers 1.6 mA/cm² above the band gap of 3.04 eV, of which a film 500 nm thick on a mirror, with no reflection at its front, absorbs 1.6. With only the radiative loss of a perfect absorber with that gap, a film's efficiency would be 4.0%.", "The remaining notes are on the crystal's structure and ground state.", "Its volume ends 7% smaller than in the measured structure from which it began. The calculation leaves out thermal and zero-point expansion."]}, "run_times": {"this_property": ["HSE06 single point with band energies (62 atoms, 18 k-points, bands at 7 k-points): 42 s on 32 vCPUs (Intel Xeon).", "r²SCAN+rVV10 single point with independent-particle optics (62 atoms, 32 k-points, 8-point k-mesh for the optics, 257 bands, k·p interpolation between the k-points): 91 s on 16 vCPUs (Intel Xeon).", "r²SCAN+rVV10 single point with independent-particle optics (62 atoms, 32 k-points, 1 k-point for the optics, 81 empty bands): 45 s on 16 vCPUs (Intel Xeon).", "Together these used 59 vCPU-minutes."]}}